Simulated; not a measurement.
{"formula": "IrPdZn6", "space_group": "Pmm2", "property": "Bader charges", "method": {"name": "r²SCAN, with Bader's analysis of the density", "program": "our DFT code", "known_error": "In our tests on over 100 crystals, our DFT code's and VASP's mean charges of an element differed by 0.01 e in the median, and by about 0.3 e at most, in perchlorates, where our DFT code's match a calculation with all the electrons."}, "notes": ["Sites are numbered by element in the order of the structure's list, and are given only where an element's atoms differ by 0.05 e or more.", "A Bader charge is not an oxidation state: in a salt it's usually smaller, and in an alloy it also counts how the atoms share the space.", "Our own script averages the atoms' charges, and gives any maximum of the density on a bond between two like atoms of a non-metal or metalloid to those atoms.", "Electrons between the atoms, as in an electride, count as an atom's unless the density has a maximum there.", "The values leave out spin–orbit coupling."], "structure": {"cell": {"a": 4.301, "b": 5.289, "c": 4.842}, "sites": [["Ir", "1a", 0, 0, 0], ["Pd", "1d", 0.5, 0.5, 0.331], ["Zn", "1b", 0, 0.5, 0.0176], ["Zn", "1c", 0.5, 0, 0.3027], ["Zn", "2g", 0, 0.242, 0.5057], ["Zn", "2h", 0.5, 0.2528, 0.8243]], "relaxed_in": "r²SCAN", "starting_structure": "a calculated one from the Open Quantum Materials Database"}, "values": {"mean_charges_e": {"Ir": -1.14, "Pd": -0.68, "Zn": 0.3}, "charges_of_unlike_sites_e": {"Zn1": 0.33, "Zn2": 0.34, "Zn3": 0.29, "Zn4": 0.28}, "mean_basin_volumes_Å3": {"Ir": 20.1, "Pd": 17.6, "Zn": 12.1}}, "ground_state": {"method": "r²SCAN", "program": "our DFT code", "energy_above_hull_meV_per_atom": 14, "magnetic_order": "none"}, "run_times": {"this_property": ["Our DFT code, r²SCAN single point with Bader charges (8 atoms, 784 k-points): 52 s on 4 vCPUs (AMD EPYC)."]}}